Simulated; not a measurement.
{"formula": "MgFe2O4", "space_group": "Imma", "property": "the electronic and static permittivities, Born charges and optical vibrations at Γ", "method": {"name": "the dielectric response, starting from the crystal as relaxed in PBE+U (U = 3.5 eV on Fe)", "program": "our DFT code", "run_in": "PBE+U", "as_run": ["Our DFT code calculated the response to a field and the vibrations at Γ by perturbation theory in PBE+U, for the relaxed crystal, in its magnetic order."], "by_quantity": ["birefringence: PBE+U, of the electrons alone, at long wavelengths; in size", "refractive index: PBE+U, of the electrons alone, at long wavelengths"], "in_general": "Perturbation theory gives the electronic permittivity and, except in most magnets, the Born charges. Where it can't take the ground state's functional, another stands in. Harmonic vibrations give the ions' part. Against measurements, r²SCAN's electronic permittivity was typically 5% off (HSE06's 2%), at worst 31% high or 66% low, and the top frequency 3%. Across 120 crystals, r²SCAN's static permittivity was typically 4% off below 20, and 21% above. Our DFT code gives the electrons' response and force constants. A repeat uses VASP. Our own scripts take slopes where runs give only forces or Berry phases, impose symmetry and sum rules, find the modes, and apply Gonze and Lee's formulas.", "caveats": ["The real crystal is a cubic spinel that is mostly inverse, with Mg and Fe mixed on the octahedral sites. This is an ordered model of the wholly inverse one, in Imma, whose a and b axes lie at 45° to the cube's."]}, "notes": ["Our DFT code calculated the response to a field and the vibrations at Γ by perturbation theory in PBE+U, for the relaxed crystal, in its magnetic order."], "structure": {"cell": {"a": 5.989, "b": 5.995, "c": 8.446}, "sites": [["Mg", "4a", 0, 0, 0], ["Fe", "4c", 0.25, 0.25, 0.25], ["Fe", "4e", 0, 0.25, 0.619], ["O", "8h", 0, 0.0126, 0.2487], ["O", "8i", 0.2407, 0.25, 0.0119]], "relaxed_in": "PBE+U (U = 3.5 eV on Fe)", "starting_structure": "a guess, made by putting its elements into the structure of NiFe2O4 from the Materials Project"}, "values": {"electronic_permittivity": 6.01, "static_permittivity": 16.7, "refractive_index": 2.452, "birefringence": 0.105, "lowest_optical_vibration_at_Γ_in_cm⁻¹": 131, "highest_vibration_at_Γ_without_the_longitudinal_shift_in_cm⁻¹": 655, "highest_vibration_at_Γ_with_the_longitudinal_shift_in_cm⁻¹": 667}, "notes_on_the_results": {"notes": ["Electronic permittivity ε∞, with the ions held: 5.73 along a, 6.06 along b and 6.25 along c, with a mean of 6.01. Well below the gap and above the vibrations, the mean gives a refractive index of 2.452, and the birefringence is 0.105.", "Born charges in e, as means over directions: Mg +2.21 (principal values +1.81, +2.34 and +2.48), Fe1 +3.79 (principal values +3.29, +3.30 and +4.77), Fe2 +3.16 (principal values +2.73, +3.28 and +3.47), O1 −2.41 (principal values −3.41, −2.30 and −1.52), O2 −2.17 (principal values −3.31, −1.81 and −1.39).", "Static permittivity, with the ions free and the cell held: 20.3 along a, 14.2 along b and 15.8 along c, with a mean of 16.7. Of the 10.7 that the ions add to the mean, 2.84 comes from the vibration at 298 cm⁻¹ (kinetic energy 80% O and 15% Fe), 1.68 from that at 357 cm⁻¹ (59% O, 31% Fe and 10% Mg) and 0.94 from that at 361 cm⁻¹ (52% O and 41% Fe). The lowest vibration that adds 0.1 or more is at 142 cm⁻¹ (74% Fe, 16% Mg and 10% O), and adds 0.93. The polar vibrations' mean frequency, weighted by what each adds and taken over inverse squares, is 279 cm⁻¹.", "Optical vibrations at Γ, without the longitudinal shift, run from 131 to 655 cm⁻¹, and number 39. The lowest one's kinetic energy is 86% Fe, and the highest one's 100% O. With the field that a long polar wave brings, the highest frequency in any direction is 667 cm⁻¹, and that vibration's kinetic energy is 83% O and 13% Fe."]}, "run_times": {"this_calculation": ["Our DFT code, PBE+U DFPT Γ-point phonons, permittivity and Born charges with their ground state (14 atoms, 5×5×5 k-mesh, 6×6×6 k-mesh for the field's response in a reduced basis, spin-polarised): 9.1 min on 16 vCPUs (Intel Xeon)."]}}